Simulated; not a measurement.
{"formula": "Y3IrPdAgIn3", "space_group": "P-6", "property": "plasma frequency and Fermi velocity", "method": {"name": "r²SCAN", "program": "The DFT code and BoltzTraP2 26.3.1", "known_error": "In our tests on 28 metals, its plasma frequencies missed the measured ones by 13% in the median and were mostly too high, most of all in the magnets Fe and FeSn, at 1.7 and 2.6 times the measured."}, "notes": ["BoltzTraP2 interpolated the bands from 126 irreducible k-points. The sums over the Fermi surface are at 300 K, without spin–orbit coupling. The plasma frequency is Drude's, unscreened. All electrons are taken to have one mean free path λ, which isn't calculated. Correlations that make electrons heavier are left out."], "values": {"plasma_frequency_eV": 3.45, "rms_fermi_velocity_1e5_m_per_s": 4.38, "resistivity_times_mean_free_path_1e-16_ohm_m2": 21.1, "lowest_plasma_frequency_eV": 2.67, "highest_plasma_frequency_eV": 4.64, "resistivity_times_mean_free_path_along_best_axis_1e-16_ohm_m2": 12.4, "resistivity_times_mean_free_path_along_worst_axis_1e-16_ohm_m2": 32.5}, "structure": {"cell": {"a": 7.767, "c": 3.798}, "sites": [["Y", "3j", 0.0671, 0.3156, 0], ["Ir", "1b", 0, 0, 0.5], ["Pd", "1d", "1/3", "2/3", 0.5], ["Ag", "1e", "2/3", "1/3", 0], ["In", "3k", 0.4006, 0.3391, 0.5]], "relaxed_in": "r²SCAN", "starting_structure": "a calculated one from the Open Quantum Materials Database"}, "ground_state": {"method": "r²SCAN", "program": "dft", "energy_above_hull_meV_per_atom": 0, "magnetic_order": "none"}, "notes_on_the_results": {"notes": ["The plasma frequency is 2.67 eV in the ab plane and 4.64 along c, with a root mean square of 3.45. On their own k-mesh, these sums have 0.53 states per eV and atom at the Fermi level.", "The resistivity times λ is 32.5 × 10⁻¹⁶ Ω m² in the ab plane and 12.4 along c, with a harmonic mean of 21.1."]}, "run_times": {"this_property": ["r²SCAN single point with band energies (9 atoms, 275 k-points, bands at 56 k-points): 29 s on 4 vCPUs (AMD EPYC).", "r²SCAN single point with band energies, 2 runs (9 atoms, 275 k-points): 15 s (bands at 126 k-points) and 27 s (bands at 320 k-points) on 16 vCPUs.", "BoltzTraP2, band interpolation and Boltzmann transport, 2 runs (9 atoms, 6 bands): 5 s (126 irreducible k-points) and 6 s (56 irreducible k-points) on 4 vCPUs (Intel Xeon).", "Together these used 14 vCPU-minutes."]}}